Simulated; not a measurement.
{"formula": "CsTlMgBr4", "space_group": "P2_1/m", "property": "electric field gradients and quadrupole couplings", "method": {"name": "r²SCAN+rVV10", "program": "dft", "known_error": "In our tests on 74 crystals, 83 quadrupole couplings of various elements lay typically 10% from the measured ones, and within 25% four times in five, though small ones can be far off."}, "notes": ["The gradients are for atoms at rest. Vzz is the tensor's principal value of largest size. A coupling is the size of eQVzz/h, for the isotope's tabulated quadrupole moment Q (Stone, IAEA, INDC(NDS)-0833, 2021). A site's number counts its element's sites in the structure's order.", "Spin–orbit coupling is left out, which can move the gradients at and beside Tl. In our tests it moved some heavy elements' by next to nothing, and Bi's in Bi₂Se₃ by over half.", "We haven't compared a gradient at Tl with measurement, so the known error doesn't cover it.", "The remaining notes are on the crystal's structure and ground state.", "Without spin–orbit coupling, the gap in r²SCAN+rVV10 of a halide of Tl or Pb is typically about 10% too narrow.", "With spin–orbit coupling a gap in r²SCAN+rVV10 is usually too narrow, so it needn't be nearer the real one than the gap without."], "caution": "Some of these results are doubtful; see the notes after them.", "structure": {"cell": {"a": 6.758, "b": 7.545, "c": 10.448, "beta": 112.83}, "sites": [["Cs", "2e", 0.1706, 0.25, 0.4089], ["Tl", "2e", 0.319, 0.25, 0.9771], ["Mg", "2e", 0.6826, 0.25, 0.7917], ["Br", "2e", 0.9065, 0.25, 0.6544], ["Br", "2e", 0.8852, 0.25, 0.0476], ["Br", "4f", 0.5539, 0.0132, 0.2671]], "relaxed_in": "r²SCAN+rVV10", "starting_structure": "a calculated one from the Alexandria database"}, "values": {"sites": {"Cs": {"Vzz_1e21_V_per_m2": 3.22, "asymmetry": 0.89, "isotope": "133Cs", "quadrupole_coupling_size_MHz": 0.267, "highest_NQR_line_MHz": 0.052}, "Tl": {"Vzz_1e21_V_per_m2": 7.51, "asymmetry": 0.61}, "Mg": {"Vzz_1e21_V_per_m2": -0.28, "asymmetry": 0.64, "isotope": "25Mg", "quadrupole_coupling_size_MHz": 1.36, "highest_NQR_line_MHz": 0.382}, "Br1": {"Vzz_1e21_V_per_m2": 10.7, "asymmetry": 0.08, "Vzz_axis": "towards a neighbouring Mg", "isotope": "79Br", "quadrupole_coupling_size_MHz": 79.9, "highest_NQR_line_MHz": 40.0}, "Br2": {"Vzz_1e21_V_per_m2": 7.97, "asymmetry": 0.89, "Vzz_axis": "towards a neighbouring Mg", "isotope": "79Br", "quadrupole_coupling_size_MHz": 59.5, "highest_NQR_line_MHz": 33.4}, "Br3": {"Vzz_1e21_V_per_m2": 7.57, "asymmetry": 0.79, "Vzz_axis": "towards a neighbouring Mg", "isotope": "79Br", "quadrupole_coupling_size_MHz": 56.5, "highest_NQR_line_MHz": 31.1}}}, "ground_state": {"method": "r²SCAN+rVV10", "program": "dft", "energy_above_hull_meV_per_atom": 49, "magnetic_order": "none"}, "notes_on_the_results": {"notes": ["By Löwdin's projections, Br1's p orbital along the axis of Vzz holds 1.82 electrons, and the two across it 1.88 each on average; Br2's p orbital along the axis of Vzz holds 1.82 electrons, and the two across it 1.86 each on average; Br3's p orbital along the axis of Vzz holds 1.84 electrons, and the two across it 1.85 each on average. These counts move charge from anions to cations, so they compare only between sites with like neighbours, and to about 0.03 electron. In our tests an imbalance of under 0.2 electron followed the gradient poorly.", "Where the asymmetry is near 1, Vzz's sign and axis say little.", "The remaining notes are on the crystal's structure and ground state.", "The crystal's relaxation moved far from the starting structure."]}, "run_times": {"this_property": ["r²SCAN+rVV10 single point with electric field gradients (14 atoms, 80 k-points): 13 s on 16 vCPUs (Intel Xeon).", "r²SCAN+rVV10 single point (14 atoms, 80 k-points): 9 s on 16 vCPUs (Intel Xeon).", "Together these used 5.9 vCPU-minutes."]}}